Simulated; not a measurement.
{"formula": "LaNiPdSb2", "space_group": "P4/nmm", "property": "orbital make-up of the electronic states", "method": {"name": "r²SCAN, with Löwdin's projections of the states", "program": "our DFT code", "known_error": "In our tests on 61 crystals, our DFT code and VASP agreed within 0.05 eV on a centre and 1 point on a share nine times in ten, but another choice of orbitals often changes a share by 10 to 60% of itself, and typically moves a centre by 0.1 eV, or by 0.3 for an early metal's d and 0.7 for a metal's p."}, "notes": ["Our DFT code projects the states on free atoms' orbitals, made orthogonal by Löwdin's method, and our own script averages over energy, so counts and shares are approximate.", "A shell's centre is the mean energy of the middle 80% of its filled states, over all its element's atoms, and its marks are the means around their 10% and 90% points. Its count includes its share of the bonds, so a formally empty shell has one too.", "Energies are from the Fermi level, and states are counted down to −12 eV, or −17 for La 5d, Sb 5s and Sb 5p. A shell may have gaps between its marks, so its centre is a mean and needn't be a level. Weight in a distant band can pull a mark far out, and the centre too.", "Densities of states are of both spins, and are converged to about 5%, except beside narrow peaks and in dips. Those at the Fermi level are averaged over about 0.1 eV, so beside a steep edge they take in its tail.", "The rest of the states lies in shells that aren't named, such as most elements' outer s, or in no orbital, as between the atoms. Most metals' empty p shells aren't projected on, so their neighbours' counts and shares take in part of that weight.", "The d shell of La is wide enough to take in part of the neighbours' states, so its weight in the filled states and at the Fermi level can be too high.", "The f shell of La is empty in the free atom, so its count is mixed in from other states, and its weight in the filled states and at the Fermi level depends much on the projection.", "These states are calculated without spin–orbit coupling, which would split Sb 5p."], "values": {"filled_shells": {"La 5d": {"electrons_per_atom": 2.2, "centre_eV": -2.72, "lower_mark_eV": null, "upper_mark_eV": -0.5}, "La 4f": {"electrons_per_atom": 0.2, "centre_eV": -1.79, "lower_mark_eV": -5.0, "upper_mark_eV": -0.2}, "Ni 3d": {"electrons_per_atom": 8.9, "centre_eV": -2.16, "lower_mark_eV": -3.6, "upper_mark_eV": -1.1}, "Pd 4d": {"electrons_per_atom": 9.4, "centre_eV": -3.21, "lower_mark_eV": -4.7, "upper_mark_eV": -1.5}, "Sb 5s": {"electrons_per_atom": 1.6, "centre_eV": -9.97, "lower_mark_eV": -11.4, "upper_mark_eV": -5.0}, "Sb 5p": {"electrons_per_atom": 3.5, "centre_eV": -3.63, "lower_mark_eV": -5.8, "upper_mark_eV": -0.9}}, "states_at_the_fermi_level_per_eV_per_atom": 0.34, "mean_states_per_eV_per_atom_in_ranges_from_the_fermi_level": {"−1.5 to 0 eV": 0.64, "−0.3 to 0 eV": 0.4, "0 to 0.3 eV": 0.37, "0 to 1.5 eV": 0.38}, "shares_at_the_fermi_level_percent": {"Sb 5p": 32, "Ni 3d": 20, "La 5d": 19, "Pd 4d": 15, "La 4f": 5, "Sb 5s": 3, "the rest": 5}, "states_at_the_fermi_level_per_eV_per_atom_of_its_element": {"La 5d": 0.33, "La 4f": 0.09, "Ni 3d": 0.33, "Pd 4d": 0.26, "Sb 5s": 0.026, "Sb 5p": 0.28}}, "structure": {"origin_choice": 2, "cell": {"a": 4.61, "c": 10.082}, "sites": [["La", "2c", 0.25, 0.25, 0.2486], ["Ni", "2c", 0.25, 0.25, 0.6113], ["Pd", "2a", 0.75, 0.25, 0], ["Sb", "2b", 0.75, 0.25, 0.5], ["Sb", "2c", 0.25, 0.25, 0.8598]], "relaxed_in": "r²SCAN", "starting_structure": "a calculated one from the Open Quantum Materials Database"}, "ground_state": {"method": "r²SCAN", "program": "our DFT code", "energy_above_hull_meV_per_atom": 0, "magnetic_order": "none"}, "notes_on_the_results": {"notes": ["Part of La 5d lies far down, among the s bands, which pull its lower mark down to −8.1 eV, so that isn't given as a value.", "Within 1.5 eV of the Fermi level the density of states, per eV and atom and averaged over about 0.1 eV, is highest (0.92) at −1.30 eV. Within 1.5 eV of the Fermi level it is lowest (0.26) at +0.95 eV."]}, "run_times": {"this_property": ["Our DFT code, r²SCAN single point with density of states (10 atoms, 256 k-points, 1,372-point k-mesh for the density of states): 23 s on 16 vCPUs (AMD EPYC)."]}}